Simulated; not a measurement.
{"formula": "ZnGaAsS", "space_group": "R3m", "property": "point defect", "of": {"defect": "As vacancy"}, "method": {"name": "DD-RSH-CAM supercell at one k-point, with the atoms held where r²SCAN left them after a search in PBEsol, and corrected for its size", "program": "VASP 6.6.1, with our DFT code for the band gap and the permittivities, and pydefect 0.10.1 for the correction", "known_error": "Seven anion vacancies' levels were 0.2 eV from measured ones on average."}, "notes": ["Charges from +3 to −3 were calculated, in a supercell of 48 atoms whose images lie 10.4 Å apart. There, at one mean-value k-point, away from Γ, VASP relaxed 19 defect structures with PBEsol, and then, with r²SCAN, the best at each charge that the defect held. A relaxation stops, often at its first step in the second functional, once it is predicted to gain under 4 meV more in the first or 8 meV in the second, and that gain is counted. One that runs out of steps may have up to 50 meV left. The size correction (after Kumagai and Oba) uses a static permittivity of 10.7 to 11.1 by axis.", "Only the nearest neighbours are listed, so longer bonds may be left out.", "The remaining notes are on the crystal's structure and ground state.", "The gap in r²SCAN is typically 20 to 30% too narrow, by our tests."], "caution": "Some of these results are doubtful; see the notes after them.", "structure": {"cell": {"a": 3.922, "c": 19.163}, "sites": [["Zn", "3a", 0, 0, 0], ["Ga", "3a", 0, 0, 0.4974], ["As", "3a", 0, 0, 0.8732], ["S", "3a", 0, 0, 0.3748]], "relaxed_in": "r²SCAN", "starting_structure": "a calculated one, made by putting other elements into a structure from the Materials Project or the Crystallography Open Database and relaxing it with the learned potential PET-OMat"}, "values": {"host_band_gap_eV": 2.19, "stable_charges": [3, 1, 0, -1, -2, -3], "further_charges_may_be_stable": true, "transition_levels": [{"charges": "+3/+1", "above_valence_band_eV": 0.17, "below_conduction_band_eV": 2.02}, {"charges": "+1/0", "above_valence_band_eV": 1.02, "below_conduction_band_eV": 1.17}, {"charges": "0/-1", "above_valence_band_eV": 1.08, "below_conduction_band_eV": 1.11}, {"charges": "-1/-2", "above_valence_band_eV": 2.03, "below_conduction_band_eV": 0.16}, {"charges": "-2/-3", "above_valence_band_eV": 2.1, "below_conduction_band_eV": 0.09}]}, "ground_state": {"method": "r²SCAN", "program": "our DFT code", "energy_above_hull_meV_per_atom": 40, "magnetic_order": "none"}, "notes_on_the_results": {"notes": ["VASP then ran DD-RSH-CAM on seven of the defect's structures and on the perfect cell, with the atoms held. Those are the states that were stable in r²SCAN or might become so, and the hybrid hasn't tested any other charge. The valence-band top is the perfect cell's highest level, moved by r²SCAN's step from its k-point to the true top, and the gap of 2.2 eV is DD-RSH-CAM's by our DFT code. DD-RSH-CAM's share of exact exchange falls from 100% at short range to 13% at long range, which is the inverse of the crystal's electronic permittivity, and is half way between at 0.4 Å.", "As the Fermi level rises through the gap, the defect's charge goes from +3 to +1, then 0, then −1, then −2, then −3. (+3/+1) lies 0.17 eV above the valence-band top and 2.02 eV below the conduction-band bottom. It takes more than one electron at once (negative U), and there the charge +2 lies 0.31 eV higher. (+1/0) lies 1.02 eV above the valence-band top and 1.17 eV below the conduction-band bottom. (0/−1) lies 1.08 eV above the valence-band top and 1.11 eV below the conduction-band bottom. (−1/−2) lies 2.03 eV above the valence-band top and 0.16 eV below the conduction-band bottom. (−2/−3) lies 2.10 eV above the valence-band top and 0.09 eV below the conduction-band bottom.", "Counting from the valence-band top, the study from r²SCAN's energies, in HSE06's gap of 1.9 eV, has (+1/0) at 0.75 eV; (0/−1) at 0.78 eV; (−1/−2) at 1.68 eV; (−2/−3) at 1.83 eV. That puts (+1/0) 1.17 eV, (0/−1) 1.14 eV, (−1/−2) 0.24 eV and (−2/−3) 0.09 eV below HSE06's conduction-band bottom.", "At a charge of +3, its 3 nearest Ga (at first 2.41 Å away) move about 0.5 Å outwards, and its nearest Zn (at first 2.43 Å away) moves about 0.65 Å outwards. At a charge of +1, its 3 nearest Ga (at first 2.41 Å away) move by up to 0.5 Å outwards and 0.4 Å inwards, and its nearest Zn (at first 2.43 Å away) moves about 0.6 Å outwards. At a charge of 0, with one unpaired electron and 52% of the atoms' spin on two Ga, its 3 nearest Ga (at first 2.41 Å away) move by 0.3 to 0.7 Å inwards, and its nearest Zn (at first 2.43 Å away) moves about 0.6 Å outwards. At a charge of −1, one Ga atom nearby moves 1.0 Å towards the site, and then has 1 S at 2.46 Å, 2 Ga at 2.65 Å and 2 As at 2.69 Å. At a charge of −2, with one unpaired electron and 50% of the atoms' spin on one Zn and one Ga, one Ga atom nearby moves 1.5 Å towards the site, and then has 2 Ga at 2.54 Å, 1 Zn at 2.72 Å and 2 As at 2.84 Å.", "That near the valence-band top, and at so high a charge, (+3/+1) may not lie in the gap at all, given the error of the correction for the cell's size. That near the conduction-band bottom, and at so high a charge, (−1/−2) and (−2/−3) may not lie in the gap at all, given the error of the correction for the cell's size.", "The study in r²SCAN has these doubts, which the hybrid hasn't tested. With the Fermi level at the valence-band top, S on As's site and a distant vacancy of S together cost 1.0 eV less, so there this vacancy may turn into such a pair.", "The charges 0 and −2 are stable by 0.04 eV at most, which is within this method's error, so they may not all be stable."]}, "run_times": {"this_property": ["Our DFT code, r²SCAN DFPT permittivity and Born charges with their ground state (4 atoms, 256 k-points, 864-point k-mesh for the density and further k-points of its own for the field's response): 74 s on 4 vCPUs (Intel Xeon 6975P-C).", "Our DFT code, RPA@r²SCAN dielectric matrix at one q-point with its ground state (4 atoms, 4 k-points, 764 empty bands, 150 eV screening cutoff): 8 s on 4 vCPUs (AMD EPYC).", "Our DFT code, DD-RSH-CAM single point (4 atoms, 196 k-points): 30 s on 16 vCPUs (AMD EPYC).", "Our DFT code, DD-RSH-CAM's screened stand-in single point with band energies (4 atoms, 196 k-points, bands at 1 k-point): 39 s on 16 vCPUs (AMD EPYC).", "Our DFT code, r²SCAN single point (4 atoms, 108 k-points): 7 s on 4 vCPUs (Intel Xeon).", "Our DFT code, HSE06 single point with band energies (4 atoms, 196 k-points, bands at 1 k-point): 32 s on 16 vCPUs (AMD EPYC).", "Our DFT code, r²SCAN single point with band energies (4 atoms, 256 k-points, bands at 4 k-points): 6 s on 4 vCPUs (AMD EPYC).", "Our DFT code, r²SCAN DFPT Γ-point phonons, permittivity and Born charges with their ground state (4 atoms, 256 k-points, 864-point k-mesh for the density and further k-points of its own for the field's response): 91 s on 4 vCPUs (AMD EPYC).", "pydefect, finite-size charge corrections, 28 runs: 1 to 3 s each on 4 vCPUs (AMD EPYC), summing to 62 s.", "Its runs, timed or not, include those on the perfect crystal, and the semilocal search for the defect's structures."]}}